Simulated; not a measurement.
{"formula": "BaVSi2O7", "space_group": "I4/m", "property": "altermagnetism and spin splitting", "method": {"name": "r²SCAN+U (U = 1 eV on V)", "program": "dft", "known_error": "Its classing of a given order agreed with a second analysis for all 137 antiferromagnets in our tests, so it is as sure as the calculated order and structure."}, "notes": ["The remaining notes are on the crystal's structure and ground state.", "A real form can lie above another if it is made at high pressure or temperature. DFT can also misrank two forms, as r²SCAN puts rutile above anatase, and hcp Co above bcc.", "r²SCAN+U can choose the wrong magnetic order, or give one to a crystal that really has none.", "A U can give moments to a compound with one d electron that really has none, as it does the metal SrVO₃, and VO₂, whose ions really pair."], "values": {"is_altermagnet": false, "largest_spin_moment_within_a_sphere_μB": 0.7}, "structure": {"cell": {"a": 7.063, "c": 11.456}, "sites": [["Ba", "4d", 0, 0.5, 0.25], ["V", "4e", 0, 0, 0.1602], ["Si", "8h", 0.2586, 0.2917, 0], ["O", "4e", 0, 0, 0.3002], ["O", "8h", 0.2288, 0.5202, 0], ["O", "16i", 0.1624, 0.2139, 0.1183]], "relaxed_in": "r²SCAN+U (U = 1 eV on V)", "starting_structure": "a calculated one from the Materials Project"}, "ground_state": {"method": "r²SCAN+U", "program": "dft", "energy_above_hull_meV_per_atom": 10, "magnetic_order": "antiferromagnetic"}, "notes_on_the_results": {"notes": ["In the calculated order, spins are opposed in all of the V–V pairs at 3.67 Å. The real crystal's pattern can be another.", "It isn't an altermagnet, since an inversion takes one spin's atoms to the other's, which makes the two spins' bands the same at every k-point. None of the orders that were searched is one.", "The remaining notes are on the crystal's structure and ground state.", "The crystal lies 10 meV per atom above another structure of this formula, one from the Materials Project in space group Cmcm."]}}